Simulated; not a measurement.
{"formula": "Cs3Bi2I6Cl3", "space_group": "P-3m1", "property": "the band gap as a Kohn–Sham gap plus an explicit derivative discontinuity", "method": {"name": "the GLLB-SC potential, starting from the crystal as relaxed in r²SCAN+rVV10", "program": "GPAW 26.7.0", "run_in": "GLLB-SC", "in_general": "Kuisma and colleagues' potential (2010) models exact exchange, and jumps when an electron is added. It runs self-consistently on the ground state's structure, in any antiferromagnetic order, without spin–orbit coupling. Against measured gaps (Tran and Blaha's list, 2017), at measured cells, ours err by 0.35 eV without bias for 29 common s–p semiconductors. They average 0.8 eV too high for 19 wide-gap insulators, and 0.9 too low for four copper(I) compounds. GPAW gives the levels and the discontinuity, and our own scripts find the band edges. Any check in JDFTx uses pseudopotentials from an atomic solver of our own, since it can't read GPAW's files."}, "values": {"band_gap_in_GLLB-SC_in_eV": 3.36, "excess_of_the_least_direct_gap_over_the_band_gap_in_GLLB-SC_in_eV": 0.03}, "structure": {"cell": {"a": 8.231, "c": 9.941}, "sites": [["Cs", "1a", 0, 0, 0], ["Cs", "2d", "1/3", "2/3", 0.3148], ["Bi", "2d", "1/3", "2/3", 0.8353], ["I", "6i", 0.163, 0.837, 0.67], ["Cl", "3e", 0.5, 0, 0]], "relaxed_in": "r²SCAN+rVV10", "starting_structure": "a calculated one, made by putting other elements into a structure from the Materials Project or the Crystallography Open Database and relaxing it with the learned potential PET-OMat"}, "notes_on_the_results": {"notes": ["Band gap in GLLB-SC, by GPAW, on the structure that r²SCAN+rVV10 gave: 3.36 eV, indirect, from a point near k = (0.12, 0.08, 0) to Γ. At their nearest, the two edges' k-points lie 0.16 Å⁻¹ apart. The least direct gap is 3.39 eV, at Γ. Here k is in the reciprocal axes of the conventional cell.", "The Kohn–Sham levels lie 2.36 eV apart, and the derivative discontinuity raises the empty ones by 1.00 eV.", "Band gap in r²SCAN+rVV10 itself, by our DFT code in the ground state: 2.26 eV, indirect, from a point near k = (0.12, 0.08, 0) to Γ."]}, "run_times": {"this_calculation": ["GPAW, GLLB-SC ground state and band-edge search (14 atoms, 18 k-points): 8.0 min on 16 vCPUs (AMD EPYC)."]}}